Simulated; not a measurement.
{"formula": "(C4H8O2S2)(C4H6O4)", "space_group": "P-1", "property": "electric field gradients and quadrupole couplings", "method": {"name": "r²SCAN+rVV10", "program": "dft", "known_error": "In our tests on 74 crystals, 83 quadrupole couplings of various elements lay typically 10% from the measured ones, and within 25% four times in five, though small ones can be far off."}, "notes": ["The gradients are for atoms at rest. Vzz is the tensor's principal value of largest size. A coupling is the size of eQVzz/h, for the isotope's tabulated quadrupole moment Q (Stone, IAEA, INDC(NDS)-0833, 2021). A site's number counts its element's sites in the structure's order.", "Our tests had no ²H. Where water or a CH₃, NH₃ or NH₄ group turns, a measured coupling is an average, and can be far smaller.", "The remaining notes are on the crystal's structure and ground state.", "In a crystal of molecules, the gap in r²SCAN+rVV10 was typically 35 to 45% narrower than by G₀W₀ in our tests."], "caution": "Some of these results are doubtful; see the notes after them.", "values": {"sites": {"C1": {"Vzz_1e21_V_per_m2": 0.82, "asymmetry": 0.95}, "C2": {"Vzz_1e21_V_per_m2": 4.03, "asymmetry": 0.78}, "C3": {"Vzz_1e21_V_per_m2": 2.18, "asymmetry": 0.61}, "C4": {"Vzz_1e21_V_per_m2": 2.07, "asymmetry": 0.61}, "H1": {"Vzz_1e21_V_per_m2": 2.66, "asymmetry": 0.04, "isotope": "2H", "quadrupole_coupling_size_MHz": 0.184, "highest_NQR_line_MHz": 0.14}, "H2": {"Vzz_1e21_V_per_m2": 2.8, "asymmetry": 0.04, "isotope": "2H", "quadrupole_coupling_size_MHz": 0.194, "highest_NQR_line_MHz": 0.147}, "H3": {"Vzz_1e21_V_per_m2": 2.62, "asymmetry": 0.04, "isotope": "2H", "quadrupole_coupling_size_MHz": 0.181, "highest_NQR_line_MHz": 0.137}, "H4": {"Vzz_1e21_V_per_m2": 2.67, "asymmetry": 0.02, "isotope": "2H", "quadrupole_coupling_size_MHz": 0.184, "highest_NQR_line_MHz": 0.139}, "H5": {"Vzz_1e21_V_per_m2": 2.56, "asymmetry": 0.06, "isotope": "2H", "quadrupole_coupling_size_MHz": 0.177, "highest_NQR_line_MHz": 0.135}, "H6": {"Vzz_1e21_V_per_m2": 2.75, "asymmetry": 0.04, "isotope": "2H", "quadrupole_coupling_size_MHz": 0.19, "highest_NQR_line_MHz": 0.145}, "H7": {"Vzz_1e21_V_per_m2": 2.27, "asymmetry": 0.13, "isotope": "2H", "quadrupole_coupling_size_MHz": 0.157, "highest_NQR_line_MHz": 0.123}, "O1": {"Vzz_1e21_V_per_m2": -14.4, "asymmetry": 0.13, "Vzz_axis": "at 90° to its shortest bond (to C)", "isotope": "17O", "quadrupole_coupling_size_MHz": 8.94, "highest_NQR_line_MHz": 2.67}, "O2": {"Vzz_1e21_V_per_m2": 12.2, "asymmetry": 0.19, "Vzz_axis": "at 47° to the line to its nearest atom, an H", "isotope": "17O", "quadrupole_coupling_size_MHz": 7.54, "highest_NQR_line_MHz": 2.24}, "O3": {"Vzz_1e21_V_per_m2": 16.6, "asymmetry": 0.09, "Vzz_axis": "towards a neighbouring S", "isotope": "17O", "quadrupole_coupling_size_MHz": 10.3, "highest_NQR_line_MHz": 3.08}, "S": {"Vzz_1e21_V_per_m2": -19.6, "asymmetry": 0.39, "isotope": "33S", "quadrupole_coupling_size_MHz": 33.0, "highest_NQR_line_MHz": 16.9}}}, "structure": {"cell": {"a": 6.04, "b": 6.573, "c": 7.646, "alpha": 91.06, "beta": 80.07, "gamma": 62.57}, "sites": [["C", "2i", 0.0346, 0.0866, 0.4554], ["C", "2i", 0.1518, 0.1837, 0.5683], ["C", "2i", 0.3428, 0.7523, 0.9585], ["C", "2i", 0.3782, 0.3379, 0.0385], ["H", "2i", 0.1374, 0.7654, 0.569], ["H", "2i", 0.1654, 1.0109, 0.3271], ["H", "2i", 0.2185, 0.8188, 0.0905], ["H", "2i", 0.2552, 0.4283, 0.167], ["H", "2i", 0.2826, 0.8868, 0.8689], ["H", "2i", 0.3387, 0.1984, 0.0018], ["H", "2i", 0.3572, 0.3346, 0.5594], ["O", "2i", 0.1218, 0.1872, 0.731], ["O", "2i", 0.2869, 0.2705, 0.4745], ["O", "2i", 0.4672, 0.4227, 0.7007], ["S", "2i", 0.2715, 0.5359, 0.8736]], "relaxed_in": "r²SCAN+rVV10", "starting_structure": "a measured one from the Crystallography Open Database"}, "ground_state": {"method": "r²SCAN+rVV10", "program": "dft", "energy_above_hull_meV_per_atom": 170, "magnetic_order": "none"}, "notes_on_the_results": {"notes": ["By Löwdin's projections, O1's p orbital along the axis of Vzz holds 1.83 electrons, and the two across it 1.49 each on average; O2's p orbital along the axis of Vzz holds 1.37 electrons, and the two across it 1.73 each on average; O3's p orbital along the axis of Vzz holds 1.36 electrons, and the two across it 1.81 each on average. These counts move charge from anions to cations, so they compare only between sites with like neighbours, and to about 0.03 electron. In our tests such counts followed large changes of a gradient, but not always those of about 10%.", "Where the asymmetry is near 1, Vzz's sign and axis say little."]}, "run_times": {"this_property": ["r²SCAN+rVV10 single point with electric field gradients (30 atoms, 144 k-points): 9 s on 16 vCPUs (AMD EPYC).", "r²SCAN+rVV10 single point (30 atoms, 144 k-points): 13 s on 16 vCPUs (AMD EPYC).", "Together these used 5.9 vCPU-minutes."]}}